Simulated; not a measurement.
{"material": "amorphous SiO₂/largely crystalline HfO₂ with an oxide layer of 75% Ge and 25% Y", "family": "dipole layers between amorphous silica and largely crystalline hafnia", "design": {"dopant": "Ge", "codopant": "Y", "share": 25}, "added_cations_1e14_per_cm2": {"Ge": 5.44, "Y": 1.81}, "method": "Learned potentials made this structure. NEP89 quenched the two films, and PET-MAD relaxed them, and then, with every mass set to 25 u, melted the middle of the stack at 5000 K, held it at 3200 K for 4.5 ps, cooled it to 1400 K in 9 ps and then to 100 K, and relaxed it. r²SCAN at 500 eV (PAW, Γ point, dipole correction) then relaxed it for up to 12 steps, towards 0.12 eV/Å. Atoms tagged 0 stayed where the potentials put them, and those tagged 2 moved as one body. The undoped stacks' and crystalline oxides' values were calculated beforehand in the DFT code, with the same PAW files. A threshold shift is the vacuum step of a blank, which is the same stack with a layer of HfO₂, less this stack's.", "check_against_measurements": "This method missed its check: for six elements, differences between mean shifts were 0.32 V off, where 0.25 was allowed and predicting no change gives 0.44. That supports a large change's direction, and not its size. The other quantities are unchecked. No measured shift was compared for Ge. Measured with Y alone, in other stacks: −0.14 V for 0.1 nm of its oxide, and −0.22 V for 0.7 nm (Zheng et al., IEEE Transactions on Electron Devices, 2022).", "limits": "There is no silicon channel, gate metal or fixed charge, and the layer was put at the interface by hand. The potentials have no explicit long-range electrostatics. PET-MAD's energies favour large dipoles more than r²SCAN's do, so it probably exaggerates differences between layers. The slab's free faces can set its gap. The melt's height is fixed by an assumed volume for each oxide, which the added thickness mostly repeats.", "note": "This is one small glass. Its step scatters from glass to glass by 0.6 to 1.2 V, depending on the layer, so only the mean of many is a prediction. A state's shares are as the DFT code divides it among the atoms, and another division would give other shares.", "zero_of_the_shifts": "The blank only adds HfO₂ to HfO₂, which should shift nothing, yet its vacuum step lies 0.26 ± 0.05 V from that of the stack with no layer, for an unknown cause. So the zero of these shifts is unsure by about that much, and those from the blank were mostly more negative than the measured ones. This layer's mean shift is negative from the blank and positive from the stack with no layer, so the calculation doesn't show which way it moves a threshold.", "threshold_shift_of_all_cells_V": {"mean": -0.084, "standard_error": 0.071, "cells": 126, "mean_from_the_stack_with_no_layer": 0.177}, "r2SCAN": {"vacuum_step_hafnia_less_silica_eV": -0.888, "slab_gap_eV": 3.54, "highest_filled_state_shares": {"O": 0.95, "Si": 0.0, "Hf": 0.04, "Y": 0.0, "Ge": 0.01}, "lowest_empty_state_shares": {"O": 0.55, "Si": 0.04, "Hf": 0.06, "Y": 0.01, "Ge": 0.34}, "threshold_shift_V": -0.934, "largest_force_left_eV_per_angstrom": 0.113, "dopants": {"Ge": {"effective_coordination_number": 4.23, "oxygen_bond_angstrom": 1.791, "share_of_its_oxygens_on_Si": 0.18, "share_of_its_oxygens_on_Hf": 0.73}, "Y": {"effective_coordination_number": 5.01, "oxygen_bond_angstrom": 2.289, "share_of_its_oxygens_on_Si": 0.31, "share_of_its_oxygens_on_Hf": 0.69}}, "Si_O_Si_bridges": 44, "oxygens_on_one_Si": 8, "O_O_bonds": 0}, "structure_from_the_learned_potentials": {"cell_angstrom": [10.5, 10.5, 29.0], "elements": "O O Si O O O O O O Si Si Si Si O O Si O Si O O O Si Si O O Si O O Si O O O O Si O Si Si O O Si O O O O O O O O Si O O O Si O O O O Si Si Si Si O Si Si O O O O O Si O O Hf O O Hf O Hf Hf O O O Hf Hf O O Hf O Hf O Hf O O O Hf O Hf O O O O O Hf O O O O O O O O O O O O O O O O Hf O O Hf Hf O O O Hf O O Hf Hf O O O Hf O O Hf Hf O Hf Hf Hf O O O O O O Y Ge O O O Ge O Ge O Ge Ge Y O O O Ge O", "tags": "11001001010010001110111011101010100111100110100101100101011000010011101021212121212121112222221211111221222211121111211111121122221122221221212211111111111111111111111", "positions_angstrom": [[2.621, 3.715, 14.981], [4.561, 8.531, 9.863], [0.344, 5.976, 6.155], [9.718, 9.804, 5.344], [3.981, 2.299, 10.198], [4.152, 6.838, 7.842], [7.251, 0.693, 5.228], [9.726, 6.77, 10.966], [0.529, 8.757, 7.462], [8.179, 9.182, 10.289], [0.458, 9.596, 8.834], [3.5, 6.407, 6.415], [5.811, 5.504, 11.78], [6.832, 5.11, 6.705], [0.654, 3.058, 7.887], [5.507, 4.121, 6.574], [7.132, 10.274, 9.713], [9.815, 7.943, 12.122], [8.094, 5.341, 9.166], [6.113, 8.684, 7.848], [1.357, 2.59, 10.304], [5.261, 3.191, 9.679], [8.259, 6.42, 10.332], [4.323, 5.068, 5.958], [7.654, 0.859, 12.186], [1.965, 9.391, 11.314], [5.212, 0.097, 14.018], [5.189, 3.599, 8.082], [0.262, 2.096, 9.226], [5.562, 2.706, 5.702], [7.324, 5.995, 11.544], [8.28, 10.356, 7.431], [6.062, 2.716, 14.524], [6.818, 10.139, 8.114], [4.544, 0.043, 5.312], [2.646, 2.019, 11.112], [6.988, 3.681, 13.651], [5.97, 9.077, 12.058], [9.631, 9.451, 9.687], [5.759, 1.071, 5.865], [3.595, 9.379, 7.462], [4.802, 6.739, 11.823], [6.642, 2.378, 10.026], [9.48, 6.137, 7.085], [4.422, 1.642, 16.62], [8.721, 3.647, 7.435], [3.735, 7.748, 5.453], [1.693, 9.056, 9.745], [0.486, 8.895, 5.828], [9.285, 2.066, 10.134], [8.534, 8.951, 11.865], [1.92, 6.02, 6.633], [4.563, 8.34, 8.266], [7.764, 3.285, 12.227], [1.916, 9.595, 5.383], [5.291, 4.52, 10.613], [0.292, 7.362, 5.259], [4.674, 8.296, 11.46], [2.058, 2.428, 14.037], [8.717, 0.44, 5.96], [3.476, 9.358, 5.834], [0.119, 4.393, 5.676], [10.071, 3.192, 6.671], [7.869, 2.122, 11.066], [9.642, 1.796, 5.958], [0.574, 0.648, 8.458], [3.233, 8.715, 12.034], [2.825, 2.641, 12.595], [4.835, 0.18, 18.766], [8.234, 5.179, 7.572], [7.669, 7.778, 9.697], [5.866, 0.78, 7.461], [6.67, 5.904, 22.245], [1.124, 5.656, 17.999], [4.921, 7.017, 21.954], [8.269, 9.216, 19.752], [6.669, 4.531, 23.717], [4.766, 4.539, 19.642], [1.422, 3.24, 23.345], [10.303, 8.371, 19.908], [3.172, 4.531, 23.716], [2.881, 0.579, 20.219], [8.421, 8.49, 23.341], [3.381, 1.743, 18.634], [1.424, 9.745, 21.759], [10.087, 0.383, 19.891], [1.22, 4.43, 16.34], [0.041, 3.146, 19.263], [3.17, 5.904, 22.243], [3.17, 9.781, 23.717], [10.171, 0.657, 22.241], [10.171, 4.533, 23.718], [3.171, 2.09, 23.772], [6.671, 7.34, 23.77], [1.481, 9.646, 19.578], [1.422, 4.495, 21.762], [10.287, 7.194, 18.29], [10.207, 5.624, 20.099], [3.221, 8.552, 19.738], [6.951, 0.366, 20.107], [3.157, 5.7, 20.159], [8.419, 4.495, 21.763], [8.421, 3.24, 23.345], [1.077, 8.701, 17.738], [10.171, 2.092, 23.77], [3.17, 7.34, 23.768], [4.921, 1.768, 21.955], [10.171, 7.343, 23.769], [6.674, 7.829, 16.505], [8.624, 5.105, 17.801], [6.232, 8.328, 19.611], [8.419, 9.745, 21.757], [2.374, 1.058, 14.848], [8.166, 2.419, 19.069], [1.598, 0.782, 18.066], [3.201, 3.165, 20.035], [8.42, 7.019, 21.954], [4.871, 5.608, 17.958], [6.773, 5.249, 19.889], [8.708, 4.236, 19.693], [8.314, 7.445, 18.732], [6.345, 10.44, 16.556], [1.637, 10.145, 16.161], [6.67, 0.654, 22.245], [5.356, 2.855, 18.581], [2.526, 3.546, 17.676], [10.17, 9.783, 23.711], [1.422, 8.49, 23.342], [4.92, 9.742, 21.76], [1.422, 1.772, 21.954], [9.9, 1.495, 18.177], [1.602, 4.456, 19.602], [4.922, 4.493, 21.76], [6.672, 2.09, 23.771], [6.672, 9.781, 23.716], [4.921, 8.488, 23.344], [10.069, 3.329, 16.502], [8.421, 1.771, 21.954], [3.17, 0.654, 22.246], [6.736, 6.361, 17.841], [1.42, 7.02, 21.953], [6.61, 1.23, 18.266], [10.17, 5.905, 22.246], [4.922, 3.239, 23.343], [0.558, 6.1, 15.518], [0.464, 2.525, 13.864], [9.538, 7.27, 13.548], [2.265, 0.467, 11.37], [6.681, 4.814, 16.394], [0.662, 8.814, 12.08], [9.259, 1.657, 14.737], [7.728, 9.21, 16.316], [0.976, 8.902, 14.801], [3.569, 9.549, 16.24], [9.279, 8.061, 16.351], [4.771, 0.153, 15.72], [8.364, 3.908, 14.582], [10.388, 7.607, 15.02], [8.317, 10.169, 17.896], [8.24, 3.92, 16.414], [6.721, 10.19, 13.205], [4.756, 3.706, 16.077], [5.933, 4.878, 13.272], [10.259, 0.628, 16.305], [7.871, 2.172, 16.658], [4.782, 9.268, 19.866], [7.957, 9.92, 14.545]]}, "structure_after_r2SCAN": {"cell_angstrom": [10.5, 10.5, 29.0], "elements": "O O Si O O O O O O Si Si Si Si O O Si O Si O O O Si Si O O Si O O Si O O O O Si O Si Si O O Si O O O O O O O O Si O O O Si O O O O Si Si Si Si O Si Si O O O O O Si O O Hf O O Hf O Hf Hf O O O Hf Hf O O Hf O Hf O Hf O O O Hf O Hf O O O O O Hf O O O O O O O O O O O O O O O O Hf O O Hf Hf O O O Hf O O Hf Hf O O O Hf O O Hf Hf O Hf Hf Hf O O O O O O Y Ge O O O Ge O Ge O Ge Ge Y O O O Ge O", "tags": "11001001010010001110111011101010100111100110100101100101011000010011101021212121212121112222221211111221222211121111211111121122221122221221212211111111111111111111111", "positions_angstrom": [[2.946, 3.735, 14.763], [4.564, 8.493, 9.858], [0.344, 5.976, 6.155], [9.718, 9.804, 5.344], [4.103, 2.193, 10.048], [4.152, 6.838, 7.842], [7.251, 0.693, 5.228], [9.757, 6.83, 10.876], [0.529, 8.757, 7.462], [8.164, 9.177, 10.243], [0.458, 9.596, 8.834], [3.5, 6.407, 6.415], [5.865, 5.484, 11.778], [6.832, 5.11, 6.705], [0.654, 3.058, 7.887], [5.507, 4.121, 6.574], [7.121, 10.278, 9.702], [9.853, 7.987, 12.042], [8.11, 5.33, 9.162], [6.113, 8.684, 7.848], [1.48, 2.569, 10.242], [5.345, 3.17, 9.65], [8.282, 6.437, 10.295], [4.323, 5.068, 5.958], [7.826, 0.891, 12.049], [2.012, 9.398, 11.278], [5.502, 0.154, 13.854], [5.189, 3.599, 8.082], [0.338, 2.099, 9.208], [5.562, 2.706, 5.702], [7.358, 6.03, 11.515], [8.28, 10.356, 7.431], [6.401, 2.686, 14.41], [6.818, 10.139, 8.114], [4.544, 0.043, 5.312], [2.794, 1.984, 10.992], [7.238, 3.708, 13.529], [6.033, 9.064, 11.965], [9.625, 9.454, 9.675], [5.759, 1.071, 5.865], [3.595, 9.379, 7.462], [4.845, 6.712, 11.841], [6.756, 2.398, 9.921], [9.48, 6.137, 7.085], [4.676, 1.704, 16.372], [8.721, 3.647, 7.435], [3.735, 7.748, 5.453], [1.703, 9.041, 9.72], [0.486, 8.895, 5.828], [9.39, 2.098, 10.069], [8.512, 8.943, 11.825], [1.92, 6.02, 6.633], [4.563, 8.34, 8.266], [7.908, 3.352, 12.061], [1.916, 9.595, 5.383], [5.338, 4.467, 10.636], [0.292, 7.362, 5.259], [4.713, 8.27, 11.454], [2.357, 2.456, 13.849], [8.717, 0.44, 5.96], [3.476, 9.358, 5.834], [0.119, 4.393, 5.676], [10.071, 3.192, 6.671], [7.98, 2.154, 10.959], [9.642, 1.796, 5.958], [0.574, 0.648, 8.458], [3.246, 8.662, 11.996], [3.111, 2.667, 12.41], [5.199, 0.268, 18.517], [8.234, 5.179, 7.572], [7.671, 7.775, 9.64], [5.866, 0.78, 7.461], [7.049, 5.947, 21.963], [1.489, 5.714, 17.71], [5.3, 7.061, 21.672], [8.632, 9.256, 19.488], [7.048, 4.574, 23.435], [5.139, 4.59, 19.368], [1.802, 3.284, 23.063], [10.659, 8.425, 19.648], [3.551, 4.575, 23.434], [3.233, 0.624, 19.941], [8.8, 8.534, 23.059], [3.714, 1.791, 18.365], [1.803, 9.789, 21.477], [10.462, 0.441, 19.63], [1.545, 4.47, 16.089], [0.412, 3.208, 18.988], [3.549, 5.947, 21.961], [3.55, 9.824, 23.435], [10.55, 0.701, 21.959], [10.55, 4.577, 23.436], [3.55, 2.134, 23.49], [7.05, 7.384, 23.488], [1.848, 9.679, 19.307], [1.802, 4.538, 21.48], [10.632, 7.226, 18.05], [10.593, 5.68, 19.82], [3.598, 8.612, 19.438], [7.316, 0.413, 19.845], [3.531, 5.752, 19.876], [8.798, 4.539, 21.48], [8.8, 3.283, 23.063], [1.441, 8.719, 17.484], [10.55, 2.135, 23.487], [3.549, 7.383, 23.486], [5.3, 1.812, 21.673], [10.55, 7.386, 23.487], [7.022, 7.877, 16.241], [9.009, 5.175, 17.54], [6.598, 8.39, 19.313], [8.798, 9.788, 21.475], [2.663, 1.065, 14.609], [8.537, 2.479, 18.833], [1.94, 0.811, 17.792], [3.581, 3.216, 19.768], [8.8, 7.063, 21.672], [5.22, 5.656, 17.688], [7.141, 5.306, 19.615], [9.089, 4.294, 19.421], [8.668, 7.477, 18.496], [6.674, 10.499, 16.356], [1.957, 10.14, 15.916], [7.05, 0.698, 21.963], [5.715, 2.927, 18.271], [2.859, 3.604, 17.44], [10.549, 9.827, 23.429], [1.801, 8.534, 23.059], [5.3, 9.785, 21.478], [1.802, 1.815, 21.672], [10.271, 1.548, 17.921], [1.983, 4.519, 19.318], [5.301, 4.536, 21.478], [7.051, 2.134, 23.489], [7.051, 9.825, 23.434], [5.3, 8.531, 23.062], [10.416, 3.356, 16.256], [8.8, 1.814, 21.672], [3.55, 0.698, 21.964], [7.084, 6.425, 17.585], [1.8, 7.064, 21.671], [6.978, 1.309, 18.031], [10.549, 5.949, 21.964], [5.301, 3.282, 23.061], [0.809, 6.072, 15.221], [0.767, 2.566, 13.648], [9.648, 7.294, 13.457], [2.376, 0.457, 11.311], [7.044, 4.857, 16.173], [0.64, 8.942, 12.014], [9.561, 1.688, 14.507], [8.066, 9.268, 16.1], [1.333, 8.844, 14.574], [3.894, 9.579, 16.052], [9.629, 8.126, 16.162], [5.088, 0.2, 15.552], [8.67, 3.959, 14.352], [10.676, 7.618, 14.819], [8.679, 10.217, 17.644], [8.604, 3.969, 16.18], [6.969, 10.148, 13.044], [5.084, 3.79, 15.887], [6.08, 4.858, 13.263], [10.593, 0.652, 16.037], [8.245, 2.217, 16.436], [5.154, 9.336, 19.584], [8.26, 9.942, 14.347]]}, "run_times": ["melt and quench of 2 cells with the learned potential PET-MAD, 64 runs (167 atoms): 2,322 to 6,673 s each on 4 vCPUs (AMD EPYC, Intel Xeon).", "r²SCAN relaxation, 127 runs (167 atoms): 107 to 737 s each on 16 vCPUs (AMD EPYC, Intel Xeon).", "HSE06 single point, 4 runs (167 atoms): 471 to 529 s each on 16 vCPUs (AMD EPYC)."]}